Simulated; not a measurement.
{"subject": "Segregation of H as an interstitial to the coincidence interface of RhAl(110) with O-terminated α-quartz SiO2(0001)", "series": ["Guests as interstitials at the coincidence interface of RhAl(110) with O-terminated α-quartz SiO2(0001), in which the guest changes", "H as an interstitial at the interfaces of RhAl (CsCl type), in which the other material or the faces that meet changes"], "method": "Plane-wave PAW r²SCAN, at a cutoff of 540 eV, with no spin–orbit coupling, zero-point energy or entropy. The periodic cell has 224 sites and one guest for every 1.25 nm² of the interface, 8.4 Å from its images. Its size is fixed, and its second interface, whose atoms are held, is 12.4 Å away across the RhAl. The learned potential PET-MAD proposed forms at the interface from 66 starts. r²SCAN relaxed 6 of those forms, mostly the likeliest to be lowest. The perfect crystal, in a cell of 128 sites, was searched likewise. Throughout, the perfect crystal included, the guest is an added atom. It may prefer another sort of site, which isn't compared here. A guest beside a vacancy wasn't tried, and a large one may lie lower there. Nor was it tried on the sites of the SiO2 or inside that, where it may lie lower. Relaxations ran to 0.015 eV/Å, looser than the program's default, on 3 k-points with a Gaussian smearing of 0.25 eV. Each energy is a single point on 21 k-points, at a smearing of 0.15 eV, with a search for lower electronic states, extrapolated to no smearing. In those the program solves a few k-points and interpolates to the rest, which isn't its default, and the search's trials take a coarser mesh. The other cells' meshes are about as dense. The other methods are such single points on r²SCAN's lowest structures, scaled to their own volume of RhAl: PBEsol (510 eV, lengths × 0.9977) and RPBE (510 eV, lengths × 1.0142). Neighbours are an element's atoms up to 1.25 times as far as its nearest. A segregation energy is a form's energy less that of the guest's lowest form in the perfect crystal, so a negative one means that the interface binds it. Whether the guest would dissolve or precipitate isn't tested.", "known_errors": "In our tests on 6 cases at interfaces, twice the area moved the lowest segregation energy by 0.04 eV on average (8% of the mean size, and at most 0.11 eV), and the change in the work of separation by 0.07 eV on average (8% of the mean size, and at most 0.18 eV). Harder searches on other potentials found a form over 0.05 eV lower, in the bulk or at the interface, in none of 20 random cases, and on the faces in 4 of 20. None of those tests had a compound wire or SiO2. An added guest in a conducting compound has many forms. ", "lab_check": "Too few measurements could be compared to pass or fail our segregation energies at interfaces. Against the only one, a loosely measured enthalpy at Al's interface with Al₂O₃, r²SCAN bound the guest too weakly, by 57% of the measured size.", "clean_interface": {"method": "r²SCAN", "surface_cells_of_wire_and_partner": [10, 6], "angle_between_their_shortest_lattice_vectors_deg": 0.0, "wire_strain_percent": 0, "partner_principal_strains_percent": [0.9, -1.1], "wire_thickness_A": 12.4, "partner_thickness_A": 11.0, "wire_atoms_in_a_full_layer": 20, "wire_atoms_added_at_the_interface": 2, "wires_outer_layers": [{"atoms": 2, "spacing_from_the_partners_first_layer_A": 0.04}, {"atoms": 20, "spacing_from_the_partners_first_layer_A": 2.06}], "pairs_across_the_interface": {"Al-O": {"shortest_A": 1.72, "within_2.24_A": {"pairs_per_nm2": 12.8, "mean_A": 1.83}}, "Al-Si": {"shortest_A": 2.69, "within_2.78_A": {"pairs_per_nm2": 0.8, "mean_A": 2.69}}, "Rh-O": {"shortest_A": 2.26, "within_2.5_A": {"pairs_per_nm2": 2.4, "mean_A": 2.31}}, "Rh-Si": {"shortest_A": 3.27}}, "work_of_separation_J_m2": 5.13, "parted_face": "The faces keep the interface's own arrangement or number of atoms, so they aren't both perfect.", "work_of_adhesion_against_a_perfect_face_J_m2": 4.9, "work_of_parting_one_layer_within_the_wire_J_m2": 3.95, "bonds_that_the_partners_bare_face_formed_A": {"O-O": [1.37, 1.61, 1.61, 1.61, 1.62]}, "partner": "Every layer of it has distorted, by 0.22 to 1.19 Å.", "found_by": "learned potentials' searches over translations and the number of the wire's formula units, with the lowest forms relaxed in r²SCAN. The orientation and termination were chosen, and the interface was kept sharp.", "antisites": "The clean interface already has Rh on a site of the crystal's Al (1.0 Å from the plane). Sites here are named by their atoms in the clean cell. So a guest or vacancy in such an atom's place is really on the other sublattice, and its binding includes that antisite's removal, while the other element in its place restores the crystal's order."}, "in_the_perfect_crystal": [{"form": "interstitial", "r²SCAN": {"nearest_site_of_the_clean_cell_A": 1.49, "guest_to_neighbours_A": {"Rh": [1.63, 1.63], "Al": [2.14, 2.14, 2.15, 2.15]}, "guest_Voronoi_volume_A3": 7.5, "largest_move_of_the_host_A": 0.14, "guest_Bader_charge_e": -0.4}}], "at_the_interface": [{"form": "interstitial, 0.3 Å from the plane", "such_places_per_nm2": 0.8, "r²SCAN": {"nearest_site_of_the_clean_cell_A": 1.68, "guest_to_neighbours_A": {"Rh": [1.72, 1.85, 1.95]}, "guest_Voronoi_volume_A3": 12.8, "largest_move_of_the_host_A": 0.15, "guest_Bader_charge_e": -0.16, "segregation_energy_eV": -2.07}}, {"form": "interstitial, 0.4 Å from the plane", "such_places_per_nm2": 0.8, "r²SCAN": {"nearest_site_of_the_clean_cell_A": 1.8, "guest_to_neighbours_A": {"Rh": [1.77, 1.77], "Al": [1.92]}, "guest_Voronoi_volume_A3": 11.8, "largest_move_of_the_host_A": 0.09, "guest_Bader_charge_e": -0.35, "segregation_energy_eV": -1.8}}, {"form": "interstitial, 0.3 Å from the plane", "such_places_per_nm2": 0.8, "r²SCAN": {"nearest_site_of_the_clean_cell_A": 1.76, "guest_to_neighbours_A": {"Rh": [1.77, 1.79], "Al": [1.94]}, "guest_Voronoi_volume_A3": 12.5, "largest_move_of_the_host_A": 0.41, "guest_Bader_charge_e": -0.35, "segregation_energy_eV": -1.76}}, {"form": "interstitial, 0.4 Å from the plane", "such_places_per_nm2": 0.8, "r²SCAN": {"nearest_site_of_the_clean_cell_A": 1.76, "guest_to_neighbours_A": {"Rh": [1.73, 1.77], "Al": [1.95]}, "guest_Voronoi_volume_A3": 10.3, "largest_move_of_the_host_A": 0.11, "guest_Bader_charge_e": -0.31, "segregation_energy_eV": -1.74}}, {"form": "interstitial, 0.1 Å from the plane", "such_places_per_nm2": 0.8, "r²SCAN": {"nearest_site_of_the_clean_cell_A": 1.68, "guest_to_neighbours_A": {"Rh": [1.71, 1.77], "Al": [1.87, 2.22], "O": [2.27, 2.67, 2.82]}, "guest_Voronoi_volume_A3": 10.0, "largest_move_of_the_host_A": 0.15, "guest_Bader_charge_e": -0.4, "segregation_energy_eV": -1.71}}, {"form": "interstitial, on the plane", "such_places_per_nm2": 0.8, "r²SCAN": {"nearest_site_of_the_clean_cell_A": 1.65, "guest_to_neighbours_A": {"Rh": [1.6], "Al": [1.86, 2.26]}, "guest_Voronoi_volume_A3": 12.1, "largest_move_of_the_host_A": 0.13, "guest_Bader_charge_e": -0.33, "segregation_energy_eV": -1.56}}], "lowest_form": {"segregation_energy_eV": {"r²SCAN": -2.07, "PBEsol": -1.99, "RPBE": -1.82}, "agreement": "The methods agree on the sign. In r²SCAN, PBEsol and RPBE the interface binds the guest. They span 0.25 eV, or 12% of the largest."}, "cohesion": {"method": "The cell is parted between its two materials by 13 Å of vacuum, with a dipole correction, and relaxed. The change in the work of separation is the guest's energy on the faces less that in its lowest form at the interface (Rice and Wang's measure), so a positive one strengthens it and a negative one embrittles it. This is ideal brittle parting, with no plasticity, and it matters only as far as the guest gathers there. r²SCAN relaxed 8 of the potential's forms on the faces. The two materials stay joined at the cell's second interface.", "lab_check": "This sort missed its lab check, of the sign of a guest's effect on adhesion. With the guest in the lowest form that counted on either face, r²SCAN (in some cases r²SCAN+rVV10) had the right sign in 12 of 13 cases where it lowers a measured adhesion, and in 6 of 11 where it raises one (3 of 11 before we found values on oxides' faces unsound, and stopped counting them). With the guest kept on the wire's face those were 9 of 13 and 9 of 11. Most of the measurements are loose, and a bare face can be far more reactive than a real one.", "doubts": ["The bare oxygen-rich face is far more reactive than a real one, and the lowest way of pairing its oxygens wasn't searched for.", "Some of these results are doubtful; see the notes after them."], "with_the_guest_on_the_face_of_the_wire": {"form": "added, 0.7 Å beneath the outermost plane of the face of RhAl, though open to the vacuum", "r²SCAN": {"guest_to_neighbours_A": {"Rh": [1.71, 1.9, 2.03]}, "largest_move_of_the_host_A": 0.08, "guest_Bader_charge_e": -0.17, "change_in_work_function_eV": -0.02, "segregation_energy_eV": -2.18}, "change_in_work_of_separation_eV_per_guest": {"r²SCAN": -0.11, "PBEsol": -0.11, "RPBE": -0.14}, "at_this_coverage": {"r²SCAN": {"J_m2": -0.01, "percent_of_the_clean_work": -0.3}}, "agreement": "The methods agree on the sign. In r²SCAN, PBEsol and RPBE it lowers the work of this parting, which may not be the easiest. They span 0.03 eV, or 21% of the largest."}, "with_the_guest_on_the_face_of_the_other_material": "No value is given. That parting may be the easier one.", "notes_on_the_results": {"doubts": ["In r²SCAN, PBEsol and RPBE, on the faces, the cell without the guest is magnetic, and the guest can change its moments.", "The clean RhAl parts more easily within itself, so this isn't where the joint would break, and its own atoms may also gain by staying on the other face.", "So its faces are metastable, and the value of a guest that disturbs them is unsure by up to about 2.0 eV."]}}, "structure": {"about": "The lowest form at the interface, relaxed in r²SCAN, in Å, from the guest outwards. The interface is normal to z.", "cell": [[0.0, 8.425, 0.0], [-14.893, 0.0, 0.0], [0.569, 0.2, 23.412]], "atoms": "H 0.00 0.00 0.00; Rh 0.06 -1.59 -0.65; Rh -1.40 0.68 -1.02; Rh 1.52 0.65 -1.03; O -1.19 0.63 2.31; Al 0.07 2.63 -0.53; Al -2.55 0.49 1.28; Al 0.12 0.58 -3.01; Al -2.66 -1.53 -0.68; O -0.03 2.87 1.34; Si -0.22 1.84 2.61; O -2.67 -1.34 1.17; Al 2.98 -1.52 -0.66; O 3.00 -1.32 1.07; O 1.18 1.24 3.12; Rh -1.36 -1.54 -2.99; Rh 1.63 -1.53 -2.95; O 1.22 -3.19 1.60; Al -0.37 -3.73 1.19; Si 2.37 -2.22 2.23; Al -2.86 2.72 -0.51; O 1.66 -1.37 3.41; Rh -1.35 -3.74 -1.03; O 3.66 1.70 0.80; Al 3.10 2.67 -0.62; O -3.19 2.31 1.30; Al -2.87 0.60 -2.97; Rh 1.59 -3.76 -0.89; Rh -1.39 2.70 -3.00; Al 3.09 0.60 -2.96; Rh 1.62 2.71 -2.96; Si 1.24 -0.02 4.15; Rh -4.34 0.53 -0.98; O -1.58 -3.36 2.62; Si -3.09 -2.58 2.15; Rh 4.53 0.51 -0.98; Al 0.16 -3.61 -2.95; O -0.85 2.79 3.77; O -4.04 0.55 2.61; O -0.20 -0.22 4.85; Al 0.12 -1.51 -5.03; Rh -1.37 0.60 -5.09; O -3.52 -1.83 3.53; Rh 1.61 0.60 -5.07; Rh -4.34 -1.51 -2.93; Si -4.66 2.03 2.03; Al -2.91 -3.62 -2.95; O 3.55 -3.12 2.87; Si 4.81 2.03 1.92; Al 3.09 -3.62 -2.91; O -4.04 -3.58 1.41; Si -3.94 -0.35 4.01; Rh -4.28 -3.60 -0.83; Rh 4.60 -1.49 -2.94; Al 0.11 2.71 -5.02; O -2.81 0.30 4.96; O 2.31 0.34 5.29; O 4.08 2.75 3.17; Rh -4.35 2.73 -2.91; Rh 4.55 -3.65 -0.99; Al -2.87 -1.51 -5.01; Si -1.43 0.15 5.81; Al -5.77 -1.51 -0.48; Si -1.36 -4.17 4.11; O -5.68 1.87 0.80; Al 3.11 -1.51 -5.00; Rh 4.60 2.70 -2.93; O -0.23 -3.46 5.00; O 5.55 0.71 2.53; Al 6.04 -1.46 -0.69; Rh -1.38 -3.61 -5.07; Al -2.86 2.71 -5.02; Rh 1.62 -3.61 -5.06; O -6.16 -1.32 1.24; O 2.20 3.94 4.64; Al 3.10 2.71 -5.00; Al -5.85 2.80 -0.72; Al -5.85 0.61 -2.94; O 4.71 -0.58 4.64; O 5.92 2.89 1.14; Rh -4.35 0.61 -5.05; Al 6.11 2.69 -0.61; Si 3.65 4.09 3.93; Al 6.08 0.61 -2.90; Rh 4.59 0.61 -5.04; O -5.37 2.74 3.28; O -1.13 1.53 6.59; Si 3.79 0.04 5.82; O -2.80 4.21 4.77; O 6.47 -2.46 0.74; Si 1.15 -3.96 5.74; Si 6.02 -0.20 3.77; O -5.38 -0.36 4.66; O -1.58 -1.03 6.89; Al 0.13 0.59 -7.20; O 1.71 -2.69 6.56; Rh -7.31 0.57 -0.98; Al -5.81 -3.59 -2.86; Rh -1.37 -1.50 -7.13; Rh 1.61 -1.51 -7.13; O 0.86 3.24 6.75; Rh -4.36 -3.60 -5.05; O 6.78 -1.48 3.17; Al 6.06 -3.60 -2.94; Rh 4.59 -3.61 -5.04; Rh -1.37 2.69 -7.14; Al -2.86 0.59 -7.19; Rh 1.61 2.70 -7.11; Al -5.83 -1.50 -4.99; Al 3.10 0.59 -7.16; O 4.38 1.42 6.39; Si -0.02 2.17 7.58; O -3.75 -2.45 6.50; Si -7.34 -2.18 1.93; Al 6.09 -1.50 -4.98; Si -4.04 -3.85 5.75; O 3.72 -1.03 7.02; Rh -7.32 -1.50 -2.92; O 4.74 -4.02 5.07; Al 0.11 -3.62 -7.16; O -6.74 -3.56 2.53; O -5.37 -3.66 4.87; Al -5.84 2.72 -4.99; O 0.95 1.01 8.16; Rh -7.38 -3.66 -0.98; Si -2.64 -2.02 7.60; Al 6.09 2.71 -4.99; Rh -7.32 2.74 -2.93; Si -6.30 3.99 3.80; Si 2.70 -2.08 7.68; Rh -4.35 -1.50 -7.13; Al -2.85 -3.61 -7.17; O 7.05 0.53 4.80; Rh 4.59 -1.51 -7.09; Al 3.10 -3.62 -7.17; Si -6.50 0.25 5.66; O -4.15 3.37 6.81; Rh -4.35 2.72 -7.12; O -5.99 1.64 6.27; Rh 4.59 2.71 -7.10; Rh -7.33 0.62 -5.04; O -1.89 -3.36 8.07; O -4.13 1.01 8.04; O 1.84 -1.35 8.84; Al -5.83 0.61 -7.15; Si -5.05 2.20 7.46; O 7.24 3.57 4.60; O -0.70 2.90 8.83; Al 0.12 -1.53 -9.24; Rh -1.36 0.57 -9.27; Al 6.07 0.60 -7.15; Si 6.21 4.19 5.69; Rh 1.61 0.59 -9.25; Si 5.20 2.07 7.61; Si 1.22 0.02 9.41; O 6.69 -2.78 6.20; O -3.31 -1.29 8.86; Rh -7.32 -3.60 -5.03; O -6.71 -0.79 6.87; O 3.60 -3.25 8.34; Al 0.11 2.70 -9.26; Al 3.10 -1.51 -9.21; Al -2.85 -1.50 -9.30; O 6.12 3.24 7.00; Al -5.85 -3.61 -7.16; Rh -1.38 -3.60 -9.22; Rh 1.60 -3.65 -9.19; O 4.16 2.66 8.72; Al -2.85 2.70 -9.23; Al 6.10 -3.61 -7.13; Al 3.10 2.68 -9.19; Si -3.72 0.19 9.37; Rh -4.35 0.60 -9.23; Si -1.21 -4.08 9.35; Rh 4.59 0.58 -9.20; Rh -7.32 -1.48 -7.10; O 6.11 0.97 8.34; O -0.03 -3.17 9.93; O -0.02 -0.10 10.45; O -2.53 0.92 10.15; Rh -7.32 2.71 -7.10; Si 7.44 -2.09 7.45; O 2.24 0.70 10.54; O -6.42 -3.13 8.11; Rh -4.35 -3.60 -9.22; O 6.40 -1.63 8.61; O -5.94 2.78 8.66; Si 3.68 4.02 9.44; Rh 4.62 -3.63 -9.20; Al -5.87 -1.51 -9.24; Al 6.07 -1.52 -9.20; O 2.28 3.89 10.24; Si 6.10 -0.25 9.41; O 4.69 -0.33 10.21; Al -5.85 2.71 -9.25; Al 6.07 2.71 -9.21; Rh 1.61 -1.70 -11.16; Rh -1.26 -1.64 -11.26; Al 0.16 0.62 -11.52; O -4.92 -0.01 10.45; O -2.22 4.09 10.60; Rh -1.37 2.65 -11.18; Rh 1.67 2.64 -11.18; Rh -7.31 0.61 -9.22; Al 1.06 -3.54 11.23; Al -2.77 0.55 -11.55; Si -6.23 4.23 9.32; O -5.03 -3.73 10.27; Al 3.80 0.65 11.45; Rh -4.42 -1.54 -11.20; Rh 4.58 -1.60 -11.16; Al -2.89 -3.52 -11.36; Al 3.15 -3.63 -11.26; Rh -4.34 2.63 -11.16; Rh 4.51 2.49 -11.16; Rh -7.32 -3.61 -9.19; O 4.73 -3.98 10.66; O 7.23 0.04 10.54; Al 6.12 0.62 -11.36; Al -5.90 0.65 -11.48; O 7.33 4.07 10.24; Al -5.82 -3.62 -11.43; Rh -7.45 -1.69 -11.19; Al 6.45 -3.51 11.52; Rh -7.40 2.67 -11.19"}, "run_times": ["relaxations with the learned potential PET-MAD, which propose the guest's sites, 3 runs (128 to 224 atoms): 150 to 1,644 s each on 16 vCPUs (AMD EPYC, Intel Xeon).", "r²SCAN relaxation, 2 runs (128 to 129 atoms): 124 to 163 s each on 8 vCPUs (AMD EPYC, Intel Xeon).", "r²SCAN single point, with a search for lower electronic states, in the DFT code, 8 runs (128 to 225 atoms): 39 to 191 s each on one H200.", "r²SCAN single point, with a search for lower electronic states, in the DFT code (129 atoms): 360 s on 16 vCPUs (Intel Xeon).", "PBEsol stresses of the perfect crystal, for its lattice, in the DFT code (2 atoms): 10 s on 16 vCPUs (AMD EPYC).", "PBEsol single point, with a search for lower electronic states, in the DFT code, 2 runs (129 to 225 atoms): 111 to 382 s each on 16 vCPUs (AMD EPYC).", "PBEsol single point, with a search for lower electronic states, in the DFT code, 6 runs (128 to 225 atoms): 21 to 120 s each on one H200.", "RPBE stresses of the perfect crystal, for its lattice, in the DFT code (2 atoms): 8 s on 16 vCPUs (AMD EPYC).", "RPBE single point, with a search for lower electronic states, in the DFT code (129 atoms): 153 s on 16 vCPUs (Intel Xeon).", "RPBE single point, with a search for lower electronic states, in the DFT code, 7 runs (128 to 225 atoms): 27 to 139 s each on one H200.", "r²SCAN relaxation, 14 runs (224 to 225 atoms): 18 to 126 s each on one H200.", "r²SCAN relaxation, 8 runs (224 to 225 atoms): 209 to 998 s each on 16 vCPUs (AMD EPYC, Intel Xeon).", "r²SCAN single point, with a search for lower electronic states, in the DFT code, 6 runs (225 atoms): 557 to 698 s each on 32 vCPUs (AMD EPYC, Intel Xeon).", "RPBE single point, with a search for lower electronic states, in the DFT code, in which at least one calculation stopped for want of memory (225 atoms): 485 s on 16 vCPUs (AMD EPYC).", "r²SCAN relaxation, in which at least one calculation stopped for want of memory, 4 runs: 743 to 1,734 s each on 16 vCPUs (AMD EPYC)."]}